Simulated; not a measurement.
{"formula": "Zr2Pt2GaBi", "space_group": "I-42d", "property": "shifts of the vibrations at Γ with pressure", "method": {"name": "harmonic modes at Γ, from force constants by perturbation theory in r²SCAN, in cells with 2% less and more volume, with the shape and atoms relaxed", "program": "The DFT code, with our own scripts for the modes and their slopes", "known_error": "In our tests on 14 insulators without moments, half of 62 measured slopes, all under 10 cm⁻¹ per GPa, were met within 0.4, and nine in ten within 1.1."}, "notes": ["A Grüneisen parameter is −d ln ν/d ln V, and a slope is that times the frequency over the bulk modulus, both at zero pressure and 0 K.", "In our tests, two codes' Grüneisen parameters differed by up to 0.15 for lines above 170 cm⁻¹, and mostly by up to 0.4 for those from 90 to 150, and none under 90 was compared. For a line near 90 cm⁻¹ that pressure softens fast, they were −5.9 and −4.4.", "Polar modes are taken at their transverse frequencies.", "The vibrations are calculated without spin–orbit coupling, which can shift them with such heavy atoms.", "The remaining notes are on the crystal's structure and ground state.", "In an intermetallic compound, boride, carbide or silicide of a transition metal, the gap in r²SCAN can be too wide as well as too narrow.", "With spin–orbit coupling a gap in r²SCAN is usually too narrow, so it needn't be nearer the real one than the gap without."], "values": {"highest_mode_slope_cm-1_per_GPa": 2.6, "highest_mode_gruneisen_parameter": 1.55, "least_gruneisen_parameter_of_modes_from_50_cm-1": 1.3, "modes": [{"frequency_cm-1": 82, "symmetry": "E", "allowed_in": "Raman and infrared", "gruneisen_parameter": 1.7, "slope_cm-1_per_GPa": 1.0, "kinetic_energy_and_motion": "Bi 52%, Pt 37%"}, {"frequency_cm-1": 85, "symmetry": "B1", "allowed_in": "Raman", "gruneisen_parameter": 1.5, "slope_cm-1_per_GPa": 0.9, "kinetic_energy_and_motion": "Bi 65%, Pt 24%"}, {"frequency_cm-1": 93, "symmetry": "E", "allowed_in": "Raman and infrared", "gruneisen_parameter": 1.3, "slope_cm-1_per_GPa": 0.9, "kinetic_energy_and_motion": "Pt 81%"}, {"frequency_cm-1": 101, "symmetry": "B2", "allowed_in": "Raman and infrared", "gruneisen_parameter": 1.3, "slope_cm-1_per_GPa": 1.0, "kinetic_energy_and_motion": "Pt 58%, Bi 37%"}, {"frequency_cm-1": 112, "symmetry": "A2", "allowed_in": "neither Raman nor infrared", "gruneisen_parameter": 1.7, "slope_cm-1_per_GPa": 1.4, "kinetic_energy_and_motion": "Pt 97%"}, {"frequency_cm-1": 113, "symmetry": "E", "allowed_in": "Raman and infrared", "gruneisen_parameter": 1.4, "slope_cm-1_per_GPa": 1.2, "kinetic_energy_and_motion": "Pt 37%, Bi 28%, Zr 24%"}, {"frequency_cm-1": 115, "symmetry": "A1", "allowed_in": "Raman", "gruneisen_parameter": 1.4, "slope_cm-1_per_GPa": 1.2, "kinetic_energy_and_motion": "Pt 94%"}, {"frequency_cm-1": 120, "symmetry": "E", "allowed_in": "Raman and infrared", "gruneisen_parameter": 1.6, "slope_cm-1_per_GPa": 1.4, "kinetic_energy_and_motion": "Bi 39%, Pt 29%, Zr 26%; stretches Pt–Bi"}, {"frequency_cm-1": 129, "symmetry": "E", "allowed_in": "Raman and infrared", "gruneisen_parameter": 2.0, "slope_cm-1_per_GPa": 1.9, "kinetic_energy_and_motion": "Ga 61%, Zr 34%"}, {"frequency_cm-1": 134, "symmetry": "A2", "allowed_in": "neither Raman nor infrared", "gruneisen_parameter": 1.8, "slope_cm-1_per_GPa": 1.8, "kinetic_energy_and_motion": "Pt 91%"}, {"frequency_cm-1": 135, "symmetry": "B1", "allowed_in": "Raman", "gruneisen_parameter": 1.3, "slope_cm-1_per_GPa": 1.3, "kinetic_energy_and_motion": "Pt 50%, Ga 33%"}, {"frequency_cm-1": 147, "symmetry": "B2", "allowed_in": "Raman and infrared", "gruneisen_parameter": 2.1, "slope_cm-1_per_GPa": 2.3, "kinetic_energy_and_motion": "Pt 49%, Bi 39%; stretches Pt–Bi"}, {"frequency_cm-1": 155, "symmetry": "E", "allowed_in": "Raman and infrared", "gruneisen_parameter": 2.0, "slope_cm-1_per_GPa": 2.3, "kinetic_energy_and_motion": "Ga 48%, Pt 32%, Bi 16%"}, {"frequency_cm-1": 156, "symmetry": "B1", "allowed_in": "Raman", "gruneisen_parameter": 2.2, "slope_cm-1_per_GPa": 2.5, "kinetic_energy_and_motion": "Ga 38%, Bi 25%, Pt 24%"}, {"frequency_cm-1": 167, "symmetry": "B2", "allowed_in": "Raman and infrared", "gruneisen_parameter": 1.9, "slope_cm-1_per_GPa": 2.3, "kinetic_energy_and_motion": "Ga 71%, Pt 26%"}, {"frequency_cm-1": 183, "symmetry": "E", "allowed_in": "Raman and infrared", "gruneisen_parameter": 1.99, "slope_cm-1_per_GPa": 2.7, "kinetic_energy_and_motion": "Zr 68%, Ga 17%"}, {"frequency_cm-1": 191, "symmetry": "E", "allowed_in": "Raman and infrared", "gruneisen_parameter": 2.11, "slope_cm-1_per_GPa": 3.0, "kinetic_energy_and_motion": "Zr 56%, Ga 31%"}, {"frequency_cm-1": 194, "symmetry": "A1", "allowed_in": "Raman", "gruneisen_parameter": 1.84, "slope_cm-1_per_GPa": 2.6, "kinetic_energy_and_motion": "Zr 94%"}, {"frequency_cm-1": 196, "symmetry": "A2", "allowed_in": "neither Raman nor infrared", "gruneisen_parameter": 1.8, "slope_cm-1_per_GPa": 2.6, "kinetic_energy_and_motion": "Zr 88%"}, {"frequency_cm-1": 197, "symmetry": "B2", "allowed_in": "Raman and infrared", "gruneisen_parameter": 1.81, "slope_cm-1_per_GPa": 2.6, "kinetic_energy_and_motion": "Zr 63%, Pt 21%, Ga 16%"}, {"frequency_cm-1": 218, "symmetry": "E", "allowed_in": "Raman and infrared", "gruneisen_parameter": 1.89, "slope_cm-1_per_GPa": 3.0, "kinetic_energy_and_motion": "Zr 76%"}, {"frequency_cm-1": 219, "symmetry": "B1", "allowed_in": "Raman", "gruneisen_parameter": 1.59, "slope_cm-1_per_GPa": 2.6, "kinetic_energy_and_motion": "Zr 65%, Ga 29%"}, {"frequency_cm-1": 228, "symmetry": "E", "allowed_in": "Raman and infrared", "gruneisen_parameter": 1.55, "slope_cm-1_per_GPa": 2.6, "kinetic_energy_and_motion": "Zr 78%"}], "bulk_modulus_GPa": 136, "percent_change_of_axes_for_1_percent_of_volume": {"a": 0.33, "c": 0.34}}, "structure": {"cell": {"a": 6.359, "c": 12.672}, "sites": [["Zr", "8c", 0, 0, 0.2442], ["Pt", "8d", 0.2343, 0.25, 0.125], ["Ga", "4a", 0, 0, 0], ["Bi", "4b", 0, 0, 0.5]], "relaxed_in": "r²SCAN", "starting_structure": "a calculated one from the Open Quantum Materials Database"}, "ground_state": {"method": "r²SCAN", "program": "dft", "energy_above_hull_meV_per_atom": 0, "magnetic_order": "none"}, "notes_on_the_results": {"notes": ["A separate calculation of its harmonic spectrum, by frozen waves, found no imaginary mode at its own wavevectors."]}, "run_times": {"this_property": ["r²SCAN relaxation in a fixed cell, 5 runs (12 atoms, 147 k-points): from 11 s (1 step) to 19 s (4 steps) on 16 vCPUs (AMD EPYC), summing to 71 s.", "r²SCAN DFPT Γ-point phonons with their ground state, 3 runs (12 atoms, 5×5×5 k-mesh): 67 to 85 s each on 16 vCPUs (Intel Xeon), summing to 3.7 min.", "Together these used 78 vCPU-minutes."]}}